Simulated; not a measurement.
{"formula": "RaNb2O6", "space_group": "P2_1/c", "property": "lattice thermal conductivity", "of": {"temperature_K": 300}, "method": {"name": "the phonons' Boltzmann equation by relaxation times, with three-phonon and isotope scattering, and wave-like tunnelling between branches, on forces from r²SCAN", "program": "The DFT code and phono3py 4.13, with our own scripts for the force constants", "known_error": "In our tests near 300 K, some in PBEsol, crystals that were too anharmonic for this method or had imaginary modes came out at 0.3 to 4 times the measured value."}, "notes": ["The crystal is taken as perfectly ordered, and any mixing of its elements on one kind of site, as in a solid solution, would usually lower the conductivity, and greatly if their masses differ widely.", "Ra is taken as one isotope, and the defects that radioactive decay leaves in a real crystal, which lower its conductivity, are left out.", "The vibrations are calculated without spin–orbit coupling, which can shift them with such heavy atoms.", "The remaining notes are on the crystal's structure and ground state.", "Nearly all the compounds of Ra from which the hull is built are copies of like elements' compounds, so a missing competing phase is likelier than usual.", "In a wide-gap oxide of Ti, V, Nb, Ta, Mo or W, the gap in r²SCAN is typically 0 to 15% below the measured edge of absorption, by our tests."], "caution": "Some of these results are doubtful; see the notes after them.", "values": {"conductivity_W_per_m_K": null}, "structure": {"cell": {"a": 4.015, "b": 6.145, "c": 10.484, "beta": 90.43}, "sites": [["Ra", "2a", 0, 0, 0], ["Nb", "4e", 0.4587, 0.043, 0.3495], ["O", "4e", 0.0003, 0.5741, 0.154], ["O", "4e", 0.4987, 0.6288, 0.6998], ["O", "4e", 0.503, 0.1942, 0.534]], "relaxed_in": "r²SCAN", "starting_structure": "a guess, made by putting other elements into another crystal's structure, with its cell estimated from like compounds, by learned potentials and a fit to DFT's volumes"}, "ground_state": {"method": "r²SCAN", "program": "dft", "energy_above_hull_meV_per_atom": 0, "magnetic_order": "none"}, "notes_on_the_results": {"notes": ["The conductivity isn't settled, since the fitted force constants give an imaginary phonon, of 12i cm⁻¹, so the crystal may be unstable at 0 K in this method, though the error from the fit or the k-points can be as large in a soft mode.", "With the imaginary modes simply left out, phono3py gives 2.6 W/(m K) at 300 K, as a mean over directions, with principal values from 1.8 to 3.9. That is by relaxation times and tunnelling, and without four-phonon scattering. It may be far off, and counts as no value. In our test in DFT, five real crystals with modes of up to 110i cm⁻¹ came out at 0.3 to 1.9 times their measured conductivities.", "A separate calculation of its harmonic spectrum, by frozen waves, found no imaginary mode at its own wavevectors."]}, "run_times": {"this_property": ["Drawing of randomly displaced supercells: 2 s on 4 vCPUs (AMD EPYC).", "r²SCAN single point, 58 runs: from 13 s (54 atoms, 2×2×2 k-mesh) to 1.9 min (90 atoms, 4 k-points) on 16 vCPUs, summing to 38 min.", "r²SCAN single point, 24 runs: from 63 s (72 atoms, 2 k-points) to 4.3 min (90 atoms, 2 k-points) on 4 vCPUs (Intel Xeon), summing to 58 min.", "r²SCAN DFPT permittivity and Born charges with their ground state (18 atoms, 36 k-points, 192-point k-mesh for the field's response in a reduced basis): 3.8 min on 16 vCPUs (Intel Xeon).", "phono3py and FourPhonon, phonon Boltzmann transport with three-phonon scattering and randomly sampled four-phonon processes, after a fit of force constants to given forces, unfinished (18 atoms, 385 three-phonon q-points): 2.1 min on 16 vCPUs (Intel Xeon).", "phono3py, phonon Boltzmann transport by relaxation times with three-phonon scattering, after a fit of force constants to given forces (18 atoms, 385 q-points): 3.0 min on 16 vCPUs (Intel Xeon).", "Together these used 16 vCPU-hours."]}}